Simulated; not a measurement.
{"formula": "SrInAlS4", "space_group": "Cmcm", "property": "band gap under pressure", "method": {"name": "r²SCAN+rVV10, from cells of slightly less and more volume with the shape and atoms relaxed, at 0 K", "program": "dft", "known_error": "In our tests of r²SCAN on nine mostly stiff crystals without moments, the gap's dE/d ln V was on average 1.0 eV from the measured one and its dE/dP 7 meV per GPa, though a soft crystal's error per GPa can be many times that."}, "notes": ["The remaining notes are on the crystal's structure and ground state.", "The gap in r²SCAN+rVV10 is typically 20 to 30% too narrow, by our tests."], "caution": "Some of these results are doubtful; see the notes after them.", "values": {"gap_slope_with_pressure_meV_per_GPa": 39.9, "gap_slope_with_log_volume_eV": -2.14, "least_direct_gap_slope_with_log_volume_eV": -2.14, "hydrostatic_bulk_modulus_GPa": 53.8}, "structure": {"cell": {"a": 7.829, "b": 11.825, "c": 7.798}, "sites": [["Sr", "4a", 0, 0, 0], ["In", "4c", 0, 0.3578, 0.25], ["Al", "4c", 0, 0.6383, 0.25], ["S", "8f", 0, 0.2486, 0.518], ["S", "8g", 0.2196, 0.5122, 0.25]], "relaxed_in": "r²SCAN+rVV10", "starting_structure": "a calculated one from the Alexandria database"}, "ground_state": {"method": "r²SCAN+rVV10", "program": "dft", "energy_above_hull_meV_per_atom": 97, "band_gap_eV": 1.93, "magnetic_order": "none"}, "notes_on_the_results": {"notes": ["With 2% less and more volume (steps of 0.02 in ln V), and the shape and atoms relaxed, the pressure changes by +1.13 and −1.02 GPa, which is a bulk modulus of 53.8 GPa. Each 1% of volume changes a by 0.43%, b by 0.29% and c by 0.28%.", "The r²SCAN+rVV10 gap changes by +42 meV when squeezed and by −44 meV when stretched, so dE/d ln V is −2.14 eV and dE/dP is 39.9 meV per GPa.", "The gap stays direct, so the least direct gap has nearly the same slope.", "In this method a strain lowers the structure's energy, so it is mechanically unstable, and these results are for it with its symmetry kept."]}, "run_times": {"this_property": ["r²SCAN+rVV10 relaxation in a fixed cell, 6 runs (14 atoms, 128 k-points): from 12 s (4 steps) to 34 s (5 steps) on 16 vCPUs, summing to 1.7 min.", "r²SCAN+rVV10 single point with band energies, 3 runs (14 atoms, 36 k-points): from 5 s to 7 s (both of those: bands at 26 k-points) on 16 vCPUs, summing to 18 s.", "Together these used 33 vCPU-minutes."]}}